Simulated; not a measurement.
{"formula": "CsCaI3", "space_group": "Pnma", "property": "refractive index and optical absorption", "method": {"name": "r²SCAN with spin–orbit coupling, by independent particles, with the shift that would give HSE06's gap without the coupling, and without excitons, local fields or phonons", "program": "dft", "known_error": "In our tests it missed 15 measured gaps of compounds of Tl, Pb or Bi by 0.4 eV on average, mostly too low, and eight refractive indices were 4% too high."}, "notes": ["Each transition is smeared by 0.1 eV, which limits how well an onset is placed.", "The onsets rest on HSE06's gap, which is too narrow in such halides, and leave out excitons, which lower a real edge and so take back part of that error. In our tests on five, that gap lay from 1.5 eV under the measured edge of absorption to 0.3 above it.", "The remaining notes are on the crystal's structure and ground state.", "The gap of a halide in r²SCAN+rVV10 is typically 25 to 35% too narrow, by our tests.", "With spin–orbit coupling a gap in r²SCAN+rVV10 is usually too narrow, so it needn't be nearer the real one than the gap without."], "caution": "The crystal's structure or ground state is in some doubt; see the notes after the results.", "structure": {"cell": {"a": 8.679, "b": 12.232, "c": 8.396}, "sites": [["Cs", "4c", 0.0621, 0.25, 0.4795], ["Ca", "4a", 0, 0, 0], ["I", "4c", 0.5009, 0.25, 0.5619], ["I", "8d", 0.2012, 0.5307, 0.6986]], "relaxed_in": "r²SCAN+rVV10", "starting_structure": "a calculated one from the Materials Cloud three-dimensional crystals database, as copied in the data set Massive Atomic Diversity"}, "values": {"refractive_index_at_long_wavelengths": 1.85, "electronic_permittivity": 3.42, "refractive_index_at_589_nm": 1.9, "refractive_index_at_589_nm_by_polarisation": {"along a": 1.9, "along b": 1.9, "along c": 1.89}, "birefringence_at_long_wavelengths": 0.006, "birefringence_at_589_nm": 0.006, "abbe_number": 25, "onset_of_direct_absorption_at_1_per_μm_eV": 4.92, "onset_above_band_gap_eV": 0.07, "onset_of_direct_absorption_at_10_per_μm_eV": 5.24, "direct_absorption_at_589_nm_per_μm": 0, "efficiency_of_an_ideal_solar_cell_0.5_μm_thick_by_direct_absorption_percent": 0.0}, "ground_state": {"method": "r²SCAN+rVV10", "program": "dft", "energy_above_hull_meV_per_atom": 15, "magnetic_order": "none"}, "notes_on_the_results": {"notes": ["Every transition is moved up by 0.68 eV, which without the coupling would make the least direct gap 5.14 eV, as in HSE06. The coupling narrows r²SCAN's least direct gap by 0.29 eV, to 4.17 eV, which the shift makes 4.85 eV. It narrows r²SCAN's band gap by 0.27 eV, and the same change turns the 5.12 eV in HSE06 into 4.85 eV.", "The polarisations' onsets lie close together: their spread, from where one reaches 1 per μm to where all do, is 0.04 eV.", "Up to 12 eV, the mean ε₂, smoothed by 0.1 eV, has peaks of 4.7 at 6.0 eV and 5.3 at 8.1 eV.", "Without the coupling, by the same functional and shift, absorption would reach 1 per μm at 5.21 eV, which is 0.09 eV above its band gap of 5.12 eV; the index at 589 nm would be 1.89; the Abbe number would be 25.9; a film's efficiency would be 0.0%.", "The remaining notes are on the crystal's structure and ground state.", "The crystal lies 15 meV per atom above another structure of this formula, one from the Materials Project in space group Pnma too but with its atoms arranged differently.", "The ground state's band edges weren't searched for again with spin–orbit coupling, so its gap with that may be too wide."]}, "run_times": {"this_property": ["r²SCAN single point (20 atoms, 18 k-points): 24 s on 4 vCPUs (AMD EPYC).", "r²SCAN single point (20 atoms, 54 k-points): 12 s on 16 vCPUs (AMD EPYC).", "r²SCAN single point with band energies, 2 runs (20 atoms, 18 k-points): 36 s (bands at 47 k-points) and 38 s (bands at 20 k-points) on 16 vCPUs.", "HSE06 single point with band energies (20 atoms, 8 k-points, bands at 5 k-points): 93 s on 32 vCPUs (Intel Xeon).", "r²SCAN+SOC single point with band energies (20 atoms, 18 k-points, with a search for the band edges over many further k-points): 48 s on 16 vCPUs (AMD EPYC).", "r²SCAN+SOC single point with independent-particle optics (20 atoms, 32 k-points, 256-point k-mesh for the optics, 612 bands): 11 min on 16 vCPUs (AMD EPYC).", "r²SCAN single point with independent-particle optics (20 atoms, 32 k-points, 256-point k-mesh for the optics, 306 bands): 2.0 min on 16 vCPUs (AMD EPYC).", "r²SCAN single point with independent-particle optics (20 atoms, 24 k-points, 12-point k-mesh for the optics, 306 bands, k·p interpolation between the k-points): 3.6 min on 4 vCPUs (AMD EPYC).", "Together these used 5.2 vCPU-hours."]}}